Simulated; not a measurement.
{"formula": "AgCu2PS4", "space_group": "Pmn2_1", "property": "Pockels effect", "method": {"name": "r²SCAN perturbation theory for χ⁽²⁾, the Raman tensors, the Born charges and the vibrations at Γ, in a clamped cell at 0 K and at low optical frequency", "program": "The DFT code, with our own scripts for combining those by Veithen, Gonze and Ghosez's formula", "known_error": "In our tests on ten bulk crystals with gaps over 1.5 eV in r²SCAN, a main entry was typically 16% from the measured one and 0.6 to 1.3 times it, but three or four times off against films of AlN and GaN, and other entries were rougher."}, "notes": ["r is in Voigt's notation, with x, y and z along a, b and c. Symmetry gives the entries that aren't listed, and all change sign in the inverted crystal.", "Each largest value is over all polarisations of the light and directions of the field. The field's sense, which isn't given, is the one that makes r positive, and its parts' signs follow that.", "A field E changes the refractive index n by −n³rE/2.", "Where copper's 3d shell is filled, it lies too high in r²SCAN, which tends to make the gap far too narrow, so the electrons' response may be several times too large.", "The remaining notes are on the crystal's structure and ground state.", "r²SCAN puts Cu's and Ag's filled d levels too high, so such a compound's gap is typically 0.6 to 1.1 eV too narrow, and can close."], "structure": {"cell": {"a": 7.633, "b": 6.267, "c": 6.176}, "sites": [["Ag", "2a", 0, 0.1486, 0], ["Cu", "4b", 0.2486, 0.3187, 0.5009], ["P", "2a", 0, 0.8129, 0.5085], ["S", "2a", 0, 0.1343, 0.5937], ["S", "2a", 0, 0.779, 0.174], ["S", "4b", 0.2204, 0.6622, 0.6333]], "relaxed_in": "r²SCAN", "starting_structure": "a calculated one from the Materials Project"}, "values": {"largest_r_pm_per_V": 2.13, "largest_n3r_pm_per_V": 48.8, "largest_n3r_over_the_permittivity_along_the_field_pm_per_V": 5.09, "of_the_largest_r": {"light_polarised": "along c", "field": "along c", "electrons_part_pm_per_V": 1.3, "ions_part_pm_per_V": 0.83, "clamped_permittivity_along_the_field": 9.6, "vibrations_that_give_most": [{"frequency_cm-1": 301, "part_pm_per_V": 0.58, "kinetic_energy": "84% on S"}, {"frequency_cm-1": 282, "part_pm_per_V": 0.28, "kinetic_energy": "84% on S"}, {"frequency_cm-1": 182, "part_pm_per_V": 0.25, "kinetic_energy": "44% on S, 38% on Cu and 14% on P"}]}, "r_pm_per_V": {"r33": 2.13, "r23": -1.91, "r42": -1.52, "r13": -1.1, "r51": -1.04}, "electrons_parts_pm_per_V": {"r33": 1.3, "r23": -1.01, "r42": -0.97, "r13": -0.55, "r51": -0.52}, "ions_parts_pm_per_V": {"r33": 0.83, "r23": -0.9, "r42": -0.55, "r13": -0.56, "r51": -0.53}, "refractive_indices_for_light_polarised": {"along a": 2.766, "along b": 2.786, "along c": 2.842}}, "ground_state": {"method": "r²SCAN", "program": "dft", "energy_above_hull_meV_per_atom": 0, "magnetic_order": "none"}, "notes_on_the_results": {"notes": ["The electrons' response keeps r²SCAN's own gap, which is about 1.5 eV on its k-mesh, though a mesh can miss the band edges. The cell is clamped, as above its acoustic resonances, so the part that a piezoelectric strain adds is left out.", "The product n³r is largest for about the same light and field as r.", "The ratio of n³r to the clamped permittivity along the field is largest for about the same light and field as r."]}, "run_times": {"this_property": ["r²SCAN DFPT Raman tensors and χ⁽²⁾ with their ground state (16 atoms, 48 k-points, 640-point k-mesh for the field's response in a reduced basis): 28 min on 16 vCPUs (AMD EPYC).", "r²SCAN DFPT Γ-point phonons, permittivity and Born charges with their ground state (16 atoms, 54 k-points, 360-point k-mesh for the field's response in a reduced basis): 8.5 min on 16 vCPUs (AMD EPYC).", "Together these used 9.7 vCPU-hours."]}}